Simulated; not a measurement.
{"formula": "Ga4SnSe7", "space_group": "Pc", "property": "the gap in a hybrid whose exact exchange follows the crystal's screening at every distance", "method": {"name": "a range-separated dielectric-dependent hybrid, starting from the crystal as relaxed in r²SCAN+rVV10", "program": "dft", "run_in": "DD-RSH-CAM with spin–orbit coupling", "in_general": "DD-RSH-CAM (Chen et al., 2018, Phys. Rev. Materials 2, 073803) has full exact exchange at short range, and at long range a share 1/ε∞, by r²SCAN. Elements beyond Ni bring spin–orbit coupling, except beside some lanthanides. Zero-point motion is omitted. On 37 semiconductors without O or Cu, at measured cells, its mean error was 0.16 eV, and plain HSE06's 0.22. Many oxides' gaps are 0.5 to 1 eV too wide. The DFT code gives the permittivity, the screening and the levels. Our own scripts fit the range, and find the band edges, taking levels between the k-mesh's points from a like hybrid of shorter range."}, "values": {"band_gap_by_DD-RSH-CAM_in_eV": 2.98, "excess_of_the_least_direct_gap_over_the_band_gap_by_DD-RSH-CAM_in_eV": 0.08, "electronic_permittivity_by_r²SCAN": 6.81, "inverse_range_of_the_screening_in_Å⁻¹": 1.18}, "structure": {"cell": {"a": 7.592, "b": 6.676, "c": 13.044, "beta": 106.78}, "sites": [["Ga", "2a", 0, 0.0614, 0], ["Ga", "2a", 0.2489, 0.4238, 0.5076], ["Ga", "2a", 0.3726, 0.2476, 0.2429], ["Ga", "2a", 0.5031, 0.073, 0.0028], ["Sn", "2a", 0.847, 0.3685, 0.1936], ["Se", "2a", 0.0909, 0.0583, 0.194], ["Se", "2a", 0.2115, 0.2444, 0.9232], ["Se", "2a", 0.3727, 0.413, 0.695], ["Se", "2a", 0.487, 0.2683, 0.4393], ["Se", "2a", 0.6096, 0.0537, 0.1965], ["Se", "2a", 0.7293, 0.2676, 0.9535], ["Se", "2a", 0.9539, 0.2745, 0.4344]], "relaxed_in": "r²SCAN+rVV10", "starting_structure": "a measured one from the Crystallography Open Database"}, "notes_on_the_results": {"notes": ["The DFT code calculated the crystal as relaxed in r²SCAN+rVV10, with no atom moved, and made its orbitals self-consistent in the dielectric-dependent hybrid DD-RSH-CAM. Here its share of exact exchange falls from 100% at short range to 14.7% at long range, and the rest is PBE's. The share is half way down when two electrons are 0.40 Å apart.", "The share at long range is the inverse of the electronic permittivity, which by perturbation theory in r²SCAN is 6.81, the mean of the principal values 6.43, 6.96 and 7.03.", "The inverse range, μ = 1.18 Å⁻¹, is fitted to the screening, as calculated at 1460 wavevectors in the random-phase approximation on r²SCAN's bands.", "Band gap in DD-RSH-CAM, with spin–orbit coupling: 2.98 eV, indirect, from a point near k = (0.42, 0, −0.17) to Γ. The least direct gap is 3.05 eV, at Γ. Without the coupling the band gap is 2.99 eV. The change that the coupling makes was found on a coarser k-mesh. Here k is in the reciprocal axes of the conventional cell."]}, "run_times": {"this_calculation": ["r²SCAN DFPT permittivity and Born charges with their ground state (24 atoms, 24 k-points, further k-points of its own for the field's response): 4.6 min on 16 vCPUs (AMD EPYC).", "RPA@r²SCAN dielectric matrix at one q-point with its ground state (24 atoms, 2 k-points, 2,640 empty bands, 100 eV screening cutoff): 4.4 min on 16 vCPUs (Intel Xeon).", "DD-RSH-CAM single point (24 atoms, 18 k-points): 3.2 min on 32 vCPUs (Intel Xeon).", "DD-RSH-CAM single point (24 atoms, 9 k-points): 2.7 min on 16 vCPUs (AMD EPYC).", "DD-RSH-CAM's screened stand-in single point with band energies (24 atoms, 18 k-points, bands at 8 k-points): 4.2 min on 32 vCPUs (AMD EPYC).", "DD-RSH-CAM's screened stand-in single point with band energies (24 atoms, 9 k-points, bands at 9 k-points): 7.8 min on 16 vCPUs (AMD EPYC).", "r²SCAN+SOC single point with band energies (24 atoms, 12 k-points, with a search for the band edges over many further k-points): 46 s on 16 vCPUs (AMD EPYC).", "DD-RSH-CAM+SOC single point (24 atoms, 9 k-points): 15 min on 32 vCPUs (AMD EPYC).", "DD-RSH-CAM's screened stand-in+SOC single point with band energies (24 atoms, 9 k-points, bands at 2 k-points): 48 min on 8 vCPUs (AMD EPYC).", "Together these used 24 vCPU-hours."]}}